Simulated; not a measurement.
{"formula": "Ca2RuN2", "space_group": "C2/m", "property": "relaxed structure and formation energy", "method": {"name": "r²SCAN", "program": "dft", "known_error": "On compounds other than oxides and halides in our tests, it missed measured formation enthalpies by 0.06 eV per atom and volumes by 1.6% on average. Its competing phases and elements may have used any of our builds. Put on one zero, their energies agreed within 0.13 meV per atom in nine of ten, but about one magnetic run in fifty ended in another state."}, "notes": ["A learned potential took the relaxation's first steps, and DFT finished it. No distortion of lower symmetry was looked for, except any that an order of spins or orbitals brings, so the crystal may be unstable against one.", "The hull is built from a list of measured and predicted phases of these elements, in the same method. Most of those were relaxed by a learned potential and then loosely by DFT, which in a few left the potential's cell as it was.", "In our tests the cohesive energies of 22 transition metals missed by 0.4 eV per atom on average, and a compound carries its elements' errors in proportion.", "The states at the Fermi level are averaged over about 0.1 eV.", "A label such as Ca1 counts that element's sites, in the structure's order.", "The formation energy is relative to fcc Ca, hcp Ru and N₂ molecules.", "Our list of phases has no other structure of this formula, so none was compared.", "The calculation leaves out spin–orbit coupling, which is strong on Ru, and can change or remove the moments, and with them the order and any gap.", "r²SCAN can give a metal moments that are too large, or that the real one lacks, and can choose the wrong order."], "values": {"formation_energy_eV_per_atom": -0.732, "energy_above_hull_meV_per_atom": 84, "cohesive_energy_eV_per_atom": 4.74, "band_gap_eV": 0.0, "states_at_fermi_level_per_eV_per_atom": 0.38, "unenhanced_sommerfeld_coefficient_mJ_per_K2_per_mol_of_atoms": 0.9, "density_g_per_cm3": 4.4, "volume_Å3_per_atom": 15.79, "magnetic_order": "antiferromagnetic", "kind_of_order_is_decided_in_this_method": true, "net_moment_μB_per_formula_unit": 0.0, "dimensions_of_bonding": 3, "is_polar": false, "nearest_neighbours_Å": {"Ru–N": 1.92, "Ca–N": 2.36}, "neighbours": {"Ca1": "4 N (1 at 2.36, 1 at 2.48 and 2 at 2.49 Å) [CaN₄, with angles of 89, 94, 96 and 168°]", "Ca2": "5 N (1 at 2.44, 2 at 2.47 and 2 at 2.58 Å) [CaN₅ square pyramid]", "Ru": "3 N (1 at 1.92, 1 at 1.97 and 1 at 2.01 Å) and 1 Ru at 2.59 Å [RuN₃, flat, with angles of 99, 111 and 150°]", "N1": "1 Ru at 1.92 Å and 5 Ca at 2.36 to 2.58 Å", "N2": "2 Ru at 1.97 and 2.01 Å (81° apart) and 4 Ca (1 at 2.44, 2 at 2.49 and 1 at 2.58 Å)"}, "shortest_distances_of_other_pairs_Å": {"Ca–Ru": 3.04, "Ca–Ca": 3.3}, "lowest_mixture_of_other_formulas": [{"formula": "Ca3RuN3", "space_group": "Cmcm", "share_of_atoms": 0.933, "formation_energy_eV_per_atom": -0.874, "structure_is_from": "Alexandria"}, {"formula": "Ru", "share_of_atoms": 0.067}], "energy_above_that_mixture_meV_per_atom": 84}, "structure": {"cell": {"a": 10.937, "b": 4.949, "c": 6.662, "beta": 118.84}, "sites": [["Ca", "4i", 0.0299, 0, 0.2677], ["Ca", "4i", 0.3211, 0, 0.8886], ["Ru", "4i", 0.3657, 0, 0.3752], ["N", "4i", 0.1833, 0, 0.1114], ["N", "4i", 0.4882, 0, 0.7175]], "relaxed_in": "r²SCAN", "before_relaxation": {"source": "a calculated one from the Alexandria database", "space_group": "C2/m", "cell": {"a": 10.918, "b": 4.977, "c": 6.702, "beta": 118.74}, "sites": [["Ca", "4i", 0.0281, 0, 0.2668], ["Ca", "4i", 0.3212, 0, 0.8889], ["Ru", "4i", 0.3677, 0, 0.3801], ["N", "4i", 0.1854, 0, 0.1118], ["N", "4i", 0.4882, 0, 0.7211]]}}, "notes_on_the_results": {"notes": ["Through its 4 N, Ca1 shares edges with 5 Ca, and corners with 4 Ca (Ca–N–Ca 86 to 172°) and 6 Ru. Through its 5 N, Ca2 shares edges with 7 Ca and 1 Ru, and corners with 4 Ca (Ca–N–Ca 86 to 178°) and 5 Ru. Through its 3 N, Ru shares edges with 1 Ca and 1 Ru, and corners with 11 Ca.", "The relaxed crystal is itself among the listed phases, one built by analogy with a form of Ca₂FeN₂."]}, "run_times": {"relaxation_and_ground_state": ["The learned potential PET-MAD, first guess at the structure, which DFT may not use (10 atoms): 10 s on 4 vCPUs (AMD EPYC).", "r²SCAN single point, 2 runs (10 atoms): 10 s (60 k-points, spin-polarised) and 14 s (288 k-points, light settings) on 4 vCPUs (AMD EPYC).", "r²SCAN single point, 15 runs (spin-polarised): from 9 s (10 atoms, 288 k-points, light settings) to 25 s (20 atoms, 144 k-points, light settings) on 16 vCPUs (AMD EPYC), summing to 4.2 min.", "r²SCAN relaxation, 4 runs (spin-polarised): from 27 s (10 atoms, 240 k-points, 9 steps) to 40 s (20 atoms, 120 k-points, 10 steps) on 16 vCPUs (AMD EPYC), summing to 2.3 min.", "r²SCAN single point with band energies (20 atoms, 280 k-points, bands at 220 k-points, spin-polarised): 50 s on 16 vCPUs (AMD EPYC).", "Together these used 2.0 vCPU-hours."]}}